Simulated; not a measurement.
{"formula": "Gd2MgO2Se2", "space_group": "P4_2/nmc", "property": "effective masses", "method": {"name": "r²SCAN without spin–orbit coupling or phonons, as the bare bands' conductivity masses, averaged over each edge's carriers at 300 K", "program": "The DFT code and BoltzTraP2 26.3.1", "known_error": "We have no test on magnets, whose masses depend strongly on the functional."}, "notes": ["A carrier's mass is the harmonic mean over directions.", "The distance to the next band is the least at one k-point, among the states within 0.1 eV of the edge.", "Spin–orbit coupling on its heavy atoms can change the masses markedly.", "The moments are held in their order, which a real crystal may have lost at 300 K. Another order, even of nearly the same energy, can halve or double a heavy mass.", "Values are capped at 50 mₑ. A heavier mass is only rough, and the interpolation's noise can make it far too light.", "Coordinates of k are in the reciprocal axes of the conventional cell.", "The remaining notes are on the crystal's structure and ground state.", "The gap in r²SCAN is typically 20 to 30% too narrow, by our tests.", "r²SCAN can choose the wrong magnetic order, or give one to a crystal that really has none."], "structure": {"origin_choice": 2, "cell": {"a": 3.898, "c": 18.356}, "sites": [["Gd", "4d", 0.25, 0.25, 0.0629], ["Mg", "2a", 0.75, 0.25, 0.75], ["O", "4c", 0.75, 0.25, 0.5007], ["Se", "4d", 0.25, 0.25, 0.3421]], "relaxed_in": "r²SCAN", "starting_structure": "a calculated one, made by putting other elements into a structure from the Materials Project or the Crystallography Open Database and relaxing it with the learned potential PET-OMat"}, "values": {"electron_mass_mₑ": 1.4, "electron_masses_by_direction_mₑ": {"in the ab plane": 1.5, "along c": 1.3}, "electron_density_of_states_mass_mₑ": 2.2, "effective_density_of_conduction_states_at_300_K_per_cm3": 8.4e+19, "conduction_bottom_at": "Γ", "distance_to_the_next_conduction_band_of_its_spin_eV": 0.0, "hole_mass_mₑ": 0.95, "hole_masses_by_direction_mₑ": {"in the ab plane": 0.63, "along c": "over 50"}, "hole_density_of_states_mass_mₑ": 5.0, "effective_density_of_valence_states_at_300_K_per_cm3": 2.8e+20, "valence_top_at": "near k = (0.41, 0, 0)", "distance_to_the_next_valence_band_of_its_spin_eV": 0.08}, "ground_state": {"method": "r²SCAN", "program": "dft", "energy_above_hull_meV_per_atom": 29, "magnetic_order": "antiferromagnetic"}, "notes_on_the_results": {"notes": ["Holes, whose edge lies at a point near k = (0.41, 0, 0): 0.63 mₑ in the ab plane and 970 along c, with a harmonic mean of 0.95. Their density-of-states mass, with all bands and valleys, is 4.99 mₑ. At the edge's own wavevector, the next band of its spin lies 0.13 eV lower. Among the states within 0.1 eV of the edge, that vertical distance falls to about 0.08 eV."]}, "run_times": {"this_property": ["r²SCAN single point with band energies, 6 runs (14 atoms, 128 k-points, spin-polarised): from 26 s (bands at 40 k-points) to 2.6 min (bands at 320 k-points) on 16 vCPUs (Intel Xeon), summing to 8.3 min.", "r²SCAN single point with band energies (14 atoms, 128 k-points, bands at 1 k-point, spin-polarised): 41 s on 4 vCPUs (Intel Xeon).", "BoltzTraP2, band interpolation and Boltzmann transport (14 atoms, 16 bands, 675 irreducible k-points): 21 s on 4 vCPUs (Intel Xeon).", "Together these used 2.3 vCPU-hours."]}}